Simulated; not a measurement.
{"formula": "SrTi(PO4)2", "space_group": "C2/c", "property": "quasiparticle band gap", "method": {"name": "G₀W₀ from r²SCAN with the DFT code's correction for the incomplete basis, without phonons or spin–orbit coupling, but for the values that name the coupling", "program": "The DFT code, with the basis correction from", "known_error": "In our tests on 28 compounds of Ti, V or Cr, G₀W₀ from r²SCAN with the basis correction and the self-energy's diagonal alone missed 9 measured band gaps by 0.3 eV on average (by 6% in the median) and by 0.9 at worst, and was too wide in 7 and too narrow in 2. It lay from 0.27 eV below to 2.61 eV above the 19 measured optical gaps, which excitons can lower, and differed from them by 32% in the median. Spin–orbit coupling was included in 24 of those tests."}, "notes": ["For the gap with spin–orbit coupling, each band edge is moved as the coupling moves it in r²SCAN.", "Excitons absorb light below this gap: by some tens of meV in a covalent semiconductor, by up to several tenths of an eV in an oxide, and by 1 to 4 eV where molecular ions or separate groups, such as NO₂⁻ or VO₄³⁻, hold them.", "Coordinates of k are in the reciprocal axes of the conventional cell."], "structure": {"cell": {"a": 16.503, "b": 5.186, "c": 8.154, "beta": 116.66}, "sites": [["Sr", "4e", 0, 0.6839, 0.25], ["Ti", "4c", 0.25, 0.25, 0], ["P", "8f", 0.1422, 0.2375, 0.256], ["O", "8f", 0.0483, 0.2825, 0.1036], ["O", "8f", 0.1455, 0.0227, 0.8525], ["O", "8f", 0.1653, 0.4591, 0.3986], ["O", "8f", 0.2164, 0.2307, 0.1917]], "relaxed_in": "r²SCAN", "starting_structure": "a measured one from the Crystallography Open Database"}, "values": {"band_gap_eV": 5.33, "gap_type": "indirect, but nearly direct", "valence_top_at": "zone-boundary point k = (1, 0, 0)", "conduction_bottom_at": "Γ", "least_direct_gap_eV": 5.34, "least_direct_gap_at": "Γ", "numerical_error_eV": 0.25, "quasiparticle_weight_at_valence_top": 0.76, "quasiparticle_weight_at_conduction_bottom": 0.73, "gap_between_the_same_states_in_r²SCAN_eV": 3.3, "gap_between_the_same_states_with_bare_exchange_eV": null, "band_gap_with_spin_orbit_eV": 5.33, "least_direct_gap_with_spin_orbit_eV": 5.34}, "measured": ["Measured on SrTi(PO4)2 (phase not stated): optical gap 3.6 eV (UV absorption edge, UV-Vis absorption)."], "ground_state": {"method": "r²SCAN", "program": "dft", "energy_above_hull_meV_per_atom": 0, "band_gap_eV": 3.22, "magnetic_order": "none"}, "notes_on_the_results": {"notes": ["Other k-points, in another valley or along a flat band, lie so near an edge in energy that whether the gap is direct is too close to tell. Taken at face value, the valence band is 0.01 eV lower at Γ than at the zone-boundary point k = (1, 0, 0), and the conduction band is 0.02 eV higher at the zone-boundary point k = (1, 0, 0) than at Γ.", "On 30 k-points, with the screening and the empty bands cut off at 100 eV, G₀W₀'s gap is an unconverged 5.43 eV between the final edge states. Extrapolating the mesh, from 12 and 30 points, changes that by −0.01 eV. The DFT code's own correction for the incomplete basis, taken from two further runs on that finer mesh, one without it and one with it and with the program's own choice of bands and screening cutoff, changes it by −0.09 eV. An edge lies between the mesh's points, where the correction is interpolated. The numerical error is about ±0.25 eV, mostly from the basis. The basis's share of that error isn't measured for this crystal, but is taken as 40% of the correction, and at least 0.25 eV.", "An edge lies at a k-point that only the coarser mesh has, so the gap with bare exchange isn't given.", "The compact d levels of Ti converge very slowly with the basis in GW, so where they form a band edge, the gap rests on the DFT code's correction for that basis, and may be off by a few tenths of an eV. Its accuracy isn't established for Ti, where the error may be larger.", "Spin–orbit coupling changes r²SCAN's gap by under 0.02 eV.", "As is usual, this G₀W₀ takes only the self-energy's diagonal, and linearises the quasiparticle equation. The weights Z are from the runs without the basis correction.", "The DFT code gives the quasiparticle levels and their correction for the basis, and our own scripts extrapolate them in k-points and interpolate them onto a denser mesh of k-points."]}, "run_times": {"this_property": ["G₀W₀@r²SCAN quasiparticle energies with their ground state, 2 runs (24 atoms, 788 bands, 100 eV screening cutoff): 29 s (12 k-points) and 54 s (30 k-points) on 16 vCPUs (AMD EPYC).", "r²SCAN single point with band energies (24 atoms, 36 k-points, bands at 12 k-points): 14 s on 4 vCPUs (AMD EPYC).", "G₀W₀@r²SCAN quasiparticle energies without the basis correction, with their ground state (24 atoms, 30 k-points, 788 bands, 100 eV screening cutoff): 5.8 min on 4 vCPUs (Intel Xeon).", "G₀W₀@r²SCAN quasiparticle energies with the basis correction, with their ground state (24 atoms, 30 k-points, 497 bands, 100 eV screening cutoff): 5.0 min on 4 vCPUs (Intel Xeon).", "r²SCAN+SOC single point with band energies (24 atoms, 36 k-points, with a search for the band edges over many further k-points): 25 s on 16 vCPUs (AMD EPYC).", "Together these used 73 vCPU-minutes."]}}